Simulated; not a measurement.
{"formula": "Ti6MnRu5", "space_group": "Immm", "property": "Mössbauer parameters", "of": {"nucleus": "99Ru"}, "method": {"name": "r²SCAN", "program": "dft", "known_error": "In our tests its isomer shifts missed 11 measured ones by 0.06 mm/s on average, of a range of 1.9."}, "notes": ["The parameters are for atoms at rest. Velocities are for the γ ray of 89.4 keV. The coupling is eQVzz, for the excited level's tabulated quadrupole moment Q of +231 mb (Stone, IAEA, INDC(NDS)-0833, 2021). A site's number counts its element's sites in the structure's order.", "The isomer shift is against Ru metal, from the density at the nucleus by a straight line that is fitted to the measured shifts of 11 sites. Four of those are complex ions, which we calculated in salts of our own choice. We haven't compared this nucleus's calculated couplings with measured ones.", "Where the asymmetry is near 1, the signs and Vzz's axis say little."], "values": {"sites": {"Ru1": {"isomer_shift_mm_per_s": 0.08, "quadrupole_coupling_mm_per_s": -0.15, "Vzz_1e21_V_per_m2": -1.87, "asymmetry": 0.66, "Vzz_axis": "along b"}, "Ru2": {"isomer_shift_mm_per_s": 0.09, "quadrupole_coupling_mm_per_s": 0.07, "Vzz_1e21_V_per_m2": 0.88, "asymmetry": 0.59, "Vzz_axis": "along b"}, "Ru3": {"isomer_shift_mm_per_s": 0.03, "quadrupole_coupling_mm_per_s": 0.03, "Vzz_1e21_V_per_m2": 0.43, "asymmetry": 0.96, "Vzz_axis": "along b"}}, "mean_isomer_shift_mm_per_s": 0.07}, "structure": {"cell": {"a": 4.315, "b": 6.1, "c": 12.936}, "sites": [["Ti", "4g", 0, 0.2445, 0], ["Ti", "8l", 0, 0.253, 0.3359], ["Mn", "2b", 0, 0.5, 0.5], ["Ru", "2c", 0.5, 0.5, 0], ["Ru", "4i", 0, 0, 0.1665], ["Ru", "4j", 0.5, 0, 0.3332]], "relaxed_in": "r²SCAN", "starting_structure": "a calculated one from the Alexandria database"}, "ground_state": {"method": "r²SCAN", "program": "dft", "energy_above_hull_meV_per_atom": 0, "magnetic_order": "none"}, "notes_on_the_results": {"notes": ["At Ru1, a coarser mesh of k-points changes the quadrupole coupling by 0.01 mm/s.", "By Löwdin's projections, Ru1's d orbitals hold 7.44 electrons, and dxy + dx²−y² − (dxz + dyz)/2 − dz² is +0.01, with z along the axis of Vzz; Ru2's d orbitals hold 7.43 electrons, and dxy + dx²−y² − (dxz + dyz)/2 − dz² is −0.01, with z along the axis of Vzz; Ru3's d orbitals hold 7.45 electrons, and dxy + dx²−y² − (dxz + dyz)/2 − dz² is 0.00, with z along the axis of Vzz. These counts move charge from anions to cations, so they compare only between sites with like neighbours, and to about 0.03 electron. A positive imbalance makes Vzz more positive, but uneven p orbitals, which aren't counted, often outweigh it."]}, "run_times": {"this_property": ["r²SCAN single point with electric field gradients, 2 runs (12 atoms): 10 s (540 k-points) and 19 s (1,125 k-points) on 16 vCPUs (AMD EPYC).", "r²SCAN single point (12 atoms, 540 k-points): 15 s on 16 vCPUs (AMD EPYC).", "Together these used 12 vCPU-minutes."]}}